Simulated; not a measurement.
{"formula": "GdScO3", "space_group": "P6_3/mmc", "property": "surface energy and band edges", "of": {"face": "(1 0 -1 1)", "termination": "half a plane of Gd, with 2 O at 0.76 Å beneath it as cut"}, "method": {"name": "r²SCAN on a slab, with HSE06 for the band edges that are marked so", "program": "dft", "known_error": "Magnets with a gap are untested, and on ten faces of other crystals ionisation energies were on average 0.8 eV too low in r²SCAN and 0.4 eV off in HSE06, and up to 1.7 and 1.1 too low."}, "notes": ["The slab was started in the crystal's magnetic order, and no other was tried at the face.", "The band edges are the crystal's own, and leave out the face's states in the gap.", "The moments are sizes, for each element's outermost atoms, however deep those lie. Each is within a sphere whose radius is about 0.4 of its atom's shortest bond, so a change in that bond at the face changes the value by that alone.", "The cut leaves half of one plane on each side, and a face that ends in a whole plane can have very different values.", "The cut breaks 10.9 Gd–O (2.32 Å) and 4.4 Sc–O (2.08 Å) bonds per nm², for the two new faces together.", "The slab's atoms weren't shaken in DFT, so any distortion that orders the orbitals at the face may have been missed. In our tests with a U on six faces whose ions have a choice of orbitals, shaking lowered two surface energies, by 12 and 23%.", "The slab is bare and stoichiometric. A learned potential (PET-OMat, with Tb for Gd) chose its cut and starting positions, from which r²SCAN relaxed it, with its middle held. A reconstruction may have been missed.", "The remaining notes are on the crystal's structure and ground state.", "The gap in r²SCAN is typically 20 to 30% too narrow, by our tests.", "r²SCAN can choose the wrong magnetic order, or give one to a crystal that really has none."], "values": {"surface_energy_J_per_m2": 1.26, "ionisation_energy_eV": 4.76, "electron_affinity_eV": 1.22, "ionisation_energy_hse06_eV": 5.48, "electron_affinity_hse06_eV": 0.67, "gap_at_face_eV": 3.21, "empty_surface_states_below_conduction_bottom_eV": 0.34, "tensile_surface_stress_averaged_over_directions_N_per_m": 0.7, "outer_atoms_move_out_from_slab_middle_A": {"Gd": -0.28}, "moment_within_spheres_of_topmost_atoms_μB": {"Gd": 6.75}, "their_moment_within_spheres_in_the_crystal_μB": {"Gd": 6.86}}, "structure": {"cell": {"a": 3.611, "c": 12.298}, "sites": [["Gd", "2a", 0, 0, 0], ["Sc", "2c", "1/3", "2/3", 0.25], ["O", "2b", 0, 0, 0.25], ["O", "4f", "1/3", "2/3", 0.0836]], "relaxed_in": "r²SCAN", "starting_structure": "a calculated one from the Alexandria database", "slab": {"atoms": 120, "thickness_A": 18.2, "surface_cell": {"a": 7.22, "b": 12.82, "gamma": 81.9}}}, "ground_state": {"method": "r²SCAN", "program": "dft", "energy_above_hull_meV_per_atom": 42, "magnetic_order": "antiferromagnetic"}, "notes_on_the_results": {"notes": ["Relaxing forms new Gd–O bonds of 2.26 Å in place of severed ones.", "The remaining notes are on the crystal's structure and ground state.", "The crystal lies 42 meV per atom above another structure of this formula, a measured one (COD 1539552) in space group Pnma."]}, "run_times": {"this_property": ["The learned potential PET-OMat, first guess at the structure, which DFT may not use (20 atoms): 11 s on 4 vCPUs (AMD EPYC).", "The learned potential PET-OMat, screening and relaxations of candidate slabs, 4 runs: from 58 s (at most 96 atoms, 1 face) to 7.5 min (at most 200 atoms, 6 faces) on 16 vCPUs (AMD EPYC), summing to 15 min.", "r²SCAN relaxation in a fixed cell, 6 runs (spin-polarised, cell with vacuum): from 43 s (40 atoms, 10 k-points, 6 steps) to 7.1 min (120 atoms, 6 k-points, 7 steps) on 16 vCPUs, summing to 18 min.", "r²SCAN single point, 7 runs (spin-polarised, cell with vacuum): from 32 s (40 atoms, 12 k-points) to 3.3 min (120 atoms, 6 k-points) on 16 vCPUs (AMD EPYC), summing to 9.6 min.", "r²SCAN single point, 5 runs (spin-polarised): from 27 s (20 atoms, 48 k-points) to 66 s (60 atoms, 2 k-points, cell with vacuum) on 4 vCPUs (AMD EPYC), summing to 3.5 min.", "r²SCAN single point with band energies, 3 runs (spin-polarised, cell with vacuum): from 91 s (60 atoms, 12 k-points, bands at 21 k-points) to 11 min (120 atoms, 6 k-points, bands at 17 k-points) on 16 vCPUs (AMD EPYC), summing to 16 min.", "r²SCAN single point with band energies, 2 runs (20 atoms, 30 k-points, bands at 1 k-point, spin-polarised): 20 to 22 s each on 4 vCPUs (AMD EPYC).", "HSE06 single point with band energies (20 atoms, 30 k-points, bands at 3 k-points, spin-polarised): 48 s on 16 vCPUs (AMD EPYC).", "HSE06 single point, 3 runs (spin-polarised, cell with vacuum): from 1.8 min (60 atoms, 2 k-points) to 3.1 min (80 atoms, 2 k-points) on 16 vCPUs (AMD EPYC), summing to 6.9 min.", "Together these used 18 vCPU-hours.", "These runs were for 3 cuts of its faces together."]}}